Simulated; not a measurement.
{"formula": "ScMn6Sn2Ge4", "space_group": "P6/mmm", "property": "Mössbauer parameters", "of": {"nucleus": "119Sn"}, "method": {"name": "r²SCAN", "program": "dft", "known_error": "In our tests its isomer shifts missed 27 measured ones by 0.12 mm/s on average, and its splittings were typically a quarter off, and too large for tin(II)."}, "notes": ["The parameters are for atoms at rest. Velocities are for the γ ray of 23.87 keV. The splitting has the sign of eQVzz, for the excited level's tabulated quadrupole moment Q of −132 mb (Stone, IAEA, INDC(NDS)-0833, 2021).", "The hyperfine field rests on the calculated magnetic order, leaves out its orbital and dipolar parts, and isn't given as a value. At Sb in Pd₂MnSb it was 15% too large (Phys. Rev. C 13, OSTI 7362589).", "The isomer shift is against CaSnO₃ or SnO₂, from the density at the nucleus by a straight line that is fitted to the measured shifts of 27 sites. How well it ranks similar crystals hasn't been tested.", "Spin–orbit coupling is left out, which can move the gradients at and beside Sn. In our tests it moved some heavy elements' by next to nothing, and Bi's in Bi₂Se₃ by over half.", "The gradients are those of the magnetic state, whose order, uneven filling of the orbitals or slight distortion can give a site a gradient or an asymmetry that the structure's symmetry forbids.", "The remaining notes are on the crystal's structure and ground state.", "r²SCAN puts grey tin, the reference for Sn, about 0.1 eV per atom too far below white tin, the metal (against the real difference in Mehl et al., arXiv:2010.07168). So a metal's formation energy can be about 0.1 eV too high for each Sn atom, as our fit to measured intermetallics also finds, with a wide scatter. That changes its energy above the hull only where elemental Sn is a competing phase.", "r²SCAN can give a metal moments that are too large, or that the real one lacks, and can choose the wrong order."], "structure": {"cell": {"a": 5.246, "c": 8.299}, "sites": [["Sc", "1a", 0, 0, 0], ["Mn", "6i", 0.5, 0, 0.2458], ["Sn", "2e", 0, 0, 0.3345], ["Ge", "2c", "1/3", "2/3", 0], ["Ge", "2d", "1/3", "2/3", 0.5]], "relaxed_in": "r²SCAN", "starting_structure": "a calculated one from the Open Quantum Materials Database"}, "values": {"sites": {"Sn": {"isomer_shift_mm_per_s": 1.75, "quadrupole_splitting_mm_per_s": 0.46, "Vzz_1e21_V_per_m2": -5.51, "asymmetry": 0, "Vzz_axis": "along c (along its bonds to Sc and Sn)", "contact_hyperfine_field_T": null}}}, "ground_state": {"method": "r²SCAN", "program": "dft", "energy_above_hull_meV_per_atom": 63, "magnetic_order": "antiferromagnetic"}, "notes_on_the_results": {"notes": ["At Sn the calculation gives a contact hyperfine field of size 36.4 T.", "By Löwdin's projections, Sn's valence shell holds 1.40 s and 3.02 p electrons, of which the p orbital along the axis of Vzz holds 1.01 electrons, and the two across it 1.01 each on average. These counts move charge from anions to cations, so they compare only between sites with like neighbours, and to about 0.03 electron. In our tests an imbalance of under 0.2 electron followed the gradient poorly. In a few test crystals an s electron was worth about +3.6 mm/s of shift, and a p electron −0.4."]}, "run_times": {"this_property": ["r²SCAN single point with electric field gradients, 2 runs (26 atoms, spin-polarised): 47 s (192 k-points) and 81 s (400 k-points) on 16 vCPUs (AMD EPYC).", "r²SCAN single point (26 atoms, 300 k-points, spin-polarised): 69 s on 16 vCPUs (AMD EPYC).", "Together these used 53 vCPU-minutes."]}}